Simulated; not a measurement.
{"formula": "YCo2Al8", "space_group": "Pbam", "property": "plasma frequency and Fermi velocity", "method": {"name": "r²SCAN", "program": "The DFT code and BoltzTraP2 26.3.1", "known_error": "In our tests on 28 metals, its plasma frequencies missed the measured ones by 13% in the median and were mostly too high, most of all in the magnets Fe and FeSn, at 1.7 and 2.6 times the measured."}, "notes": ["BoltzTraP2 interpolated the bands from 1008 irreducible k-points. The sums over the Fermi surface are at 300 K, without spin–orbit coupling. The plasma frequency is Drude's, unscreened. All electrons are taken to have one mean free path λ, which isn't calculated. Correlations that make electrons heavier are left out."], "values": {"plasma_frequency_eV": 2.46, "rms_fermi_velocity_1e5_m_per_s": 3.17, "resistivity_times_mean_free_path_1e-16_ohm_m2": 29.2, "lowest_plasma_frequency_eV": 1.55, "highest_plasma_frequency_eV": 3.41, "resistivity_times_mean_free_path_along_best_axis_1e-16_ohm_m2": 17.4, "resistivity_times_mean_free_path_along_worst_axis_1e-16_ohm_m2": 56.8}, "structure": {"cell": {"a": 12.339, "b": 14.251, "c": 3.935}, "sites": [["Y", "4g", 0.159, 0.1813, 0], ["Co", "4g", 0.0344, 0.5944, 0], ["Co", "4g", 0.1522, 0.9039, 0], ["Al", "2a", 0, 0, 0], ["Al", "2d", 0, 0.5, 0.5], ["Al", "4g", 0.0972, 0.7472, 0], ["Al", "4g", 0.1594, 0.4558, 0], ["Al", "4h", 0.0257, 0.868, 0.5], ["Al", "4h", 0.0467, 0.3201, 0.5], ["Al", "4h", 0.1601, 0.6212, 0.5], ["Al", "4h", 0.1684, 0.0086, 0.5], ["Al", "4h", 0.2362, 0.8269, 0.5]], "relaxed_in": "r²SCAN", "starting_structure": "a calculated one from the Alexandria database"}, "ground_state": {"method": "r²SCAN", "program": "dft", "energy_above_hull_meV_per_atom": 0, "magnetic_order": "none"}, "notes_on_the_results": {"notes": ["The plasma frequency is 3.41 eV along c, 2.05 along b and 1.55 along a, with a root mean square of 2.46. On their own k-mesh, these sums have 0.36 states per eV and atom at the Fermi level.", "The resistivity times λ is 17.4 × 10⁻¹⁶ Ω m² along c, 36.4 along b and 56.8 along a, with a harmonic mean of 29.2."]}, "run_times": {"this_property": ["r²SCAN single point with band energies, 10 runs (44 atoms, 84 k-points): from 29 s (bands at 30 k-points) to 1.8 min (bands at 320 k-points) on 16 vCPUs, summing to 14 min.", "BoltzTraP2, band interpolation and Boltzmann transport, 5 runs (44 atoms): from 2 s (20 bands, 30 irreducible k-points) to 8 s (20 bands, 1,008 irreducible k-points) on 4 vCPUs (Intel Xeon), summing to 20 s.", "Together these used 3.7 vCPU-hours."]}}